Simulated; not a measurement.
{"formula": "La2Co", "space_group": "R-3m", "property": "relaxed structure and formation energy", "method": {"name": "r²SCAN", "program": "dft", "known_error": "On alloys and other crystals with few anions or none in our tests, it missed measured formation enthalpies by 0.05 eV per atom and volumes by 1.5% on average. Its competing phases and elements may have used any of our builds. Put on one zero, their energies agreed within 0.13 meV per atom in nine of ten, but about one magnetic run in fifty ended in another state."}, "notes": ["A learned potential took the relaxation's first steps, and DFT finished it. No distortion of lower symmetry was looked for, except any that an order of spins or orbitals brings, so the crystal may be unstable against one.", "The hull is built from a list of measured and predicted phases of these elements, in the same method. Most of those were relaxed by a learned potential and then loosely by DFT, which in a few left the potential's cell as it was.", "In our tests the cohesive energies of 22 transition metals missed by 0.4 eV per atom on average, and a compound carries its elements' errors in proportion.", "The states at the Fermi level are averaged over about 0.1 eV.", "The formation energy is relative to double hcp La and ferromagnetic fcc Co (lower in r²SCAN than its usual form).", "r²SCAN puts the magnetic metals Cr, Fe and Co too low in energy beside many of their compounds, so one that has been made can seem unstable, most of all where that element is among its competing phases. In our tests, the formation energies of CoSb, Co₂P, Zr₂Co, HfCo₂, FeGe, FeSi and Cr₃Si lay about 0.1 to 0.2 eV per atom above measured ones, but those of Pt's alloys with Cr or Fe (CrPt₃, FePt, FePt₃ and Fe₃Pt) lay about as far below."], "structure": {"cell": {"a": 4.109, "c": 18.12}, "sites": [["La", "6c", 0, 0, 0.2543], ["Co", "3a", 0, 0, 0]], "relaxed_in": "r²SCAN", "before_relaxation": {"source": "a calculated one from the Alexandria database", "space_group": "R-3m", "cell": {"a": 4.111, "c": 18.384}, "sites": [["La", "6c", 0, 0, 0.2545], ["Co", "3a", 0, 0, 0]]}}, "values": {"formation_energy_eV_per_atom": 0.036, "energy_above_hull_meV_per_atom": 95, "cohesive_energy_eV_per_atom": 4.16, "band_gap_eV": 0.0, "states_at_fermi_level_per_eV_per_atom": 1.08, "unenhanced_sommerfeld_coefficient_mJ_per_K2_per_mol_of_atoms": 2.55, "density_g_per_cm3": 6.33, "volume_Å3_per_atom": 29.44, "magnetic_order": "none", "dimensions_of_bonding": 3, "is_polar": false, "nearest_neighbours_Å": {"La–Co": 2.77}, "neighbours": {"La": "3 Co at 2.77 Å and 6 La (3 at 3.72 and 3 at 3.97 Å)", "Co": "6 La at 2.77 Å [octahedron, angles 84 to 96°]"}, "lowest_mixture_of_other_formulas": [{"formula": "La4Co", "space_group": "I4_1/amd", "share_of_atoms": 0.556, "formation_energy_eV_per_atom": -0.05, "structure_is_from": "Alexandria"}, {"formula": "LaCo", "space_group": "P6_3/mmc", "share_of_atoms": 0.444, "formation_energy_eV_per_atom": -0.07, "structure_is_from": "our own calculations"}], "energy_above_that_mixture_meV_per_atom": 95}, "notes_on_the_results": {"notes": ["Another structure of this formula, one from Alexandria in space group Pnma, lies 65 meV per atom below the crystal. That structure has a formation energy of −0.029 eV per atom and 26.5 Å³ per atom, and is listed with 12 atoms in its primitive cell. On its own mesh of k-points, that structure's gap is zero in r²SCAN.", "No lower state came from starting with parallel or opposed spins."]}, "run_times": {"relaxation_and_ground_state": ["The learned potential PET-OMat, first guess at the structure, which DFT may not use (3 atoms): 8 s on 4 vCPUs (Intel Xeon).", "r²SCAN single point, 13 runs: from 8 s (3 atoms, 500 k-points, light settings) to 55 s (6 atoms, 392 k-points, spin-polarised, light settings) on 4 vCPUs (Intel Xeon), summing to 4.2 min.", "r²SCAN single point, 3 runs (6 atoms, 392 k-points, spin-polarised, light settings): 8 to 30 s each on 16 vCPUs, summing to 57 s.", "r²SCAN relaxation (3 atoms, 500 k-points, 5 steps): 19 s on 4 vCPUs (Intel Xeon).", "r²SCAN relaxation (3 atoms, 2,560 k-points, 6 steps): 24 s on 16 vCPUs (Intel Xeon).", "r²SCAN single point with band energies (3 atoms, 500 k-points, bands at 264 k-points): 13 s on 4 vCPUs (Intel Xeon).", "Together these used 41 vCPU-minutes."]}}